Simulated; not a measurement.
{"formula": "Sc4Ru2PtSn", "space_group": "R-3m", "property": "electric field gradients and quadrupole couplings", "method": {"name": "r²SCAN", "program": "dft", "known_error": "These runs use's own PAW data, which differ from the ground state's."}, "notes": ["The gradients are for atoms at rest. Vzz is the tensor's principal value of largest size. A coupling is the size of eQVzz/h, for the isotope's tabulated quadrupole moment Q (Stone, IAEA, INDC(NDS)-0833, 2021). A site's number counts its element's sites in the structure's order.", "Spin–orbit coupling is left out, which can move the gradients at and beside Pt and Sn. In our tests it moved some heavy elements' by next to nothing, and Bi's in Bi₂Se₃ by over half.", "We haven't compared a gradient at Pt with measurement, so the known error doesn't cover it."], "caution": "Some of these results are doubtful; see the notes after them.", "values": {"sites": {"Sc1": {"Vzz_1e21_V_per_m2": -1.15, "asymmetry": 0.0, "isotope": "45Sc", "quadrupole_coupling_size_MHz": 6.11, "highest_NQR_line_MHz": 1.31}, "Sc2": {"Vzz_1e21_V_per_m2": 1.38, "asymmetry": 0.0, "isotope": "45Sc", "quadrupole_coupling_size_MHz": 7.36, "highest_NQR_line_MHz": 1.58}, "Ru": {"Vzz_1e21_V_per_m2": -0.78, "asymmetry": 0.0, "isotope": "101Ru", "quadrupole_coupling_size_MHz": 8.67, "highest_NQR_line_MHz": 2.6}, "Pt": {"Vzz_1e21_V_per_m2": 3.43, "asymmetry": 0.0, "Vzz_axis": "along c (towards a neighbouring Sc)"}, "Sn": {"Vzz_1e21_V_per_m2": 0.16, "asymmetry": 0.0}}}, "structure": {"cell": {"a": 4.651, "c": 22.965}, "sites": [["Sc", "6c", 0, 0, 0.1194], ["Sc", "6c", 0, 0, 0.3709], ["Ru", "6c", 0, 0, 0.2495], ["Pt", "3a", 0, 0, 0], ["Sn", "3b", 0, 0, 0.5]], "relaxed_in": "r²SCAN", "starting_structure": "a calculated one from the Alexandria database"}, "ground_state": {"method": "r²SCAN", "program": "dft", "energy_above_hull_meV_per_atom": 76, "magnetic_order": "none"}, "notes_on_the_results": {"notes": ["By Löwdin's projections in the DFT code, Pt's d orbitals hold 8.95 electrons, and dxy + dx²−y² − (dxz + dyz)/2 − dz² is +0.02, with z along the axis of Vzz. These counts move charge from anions to cations, so they compare only between sites with like neighbours, and to about 0.03 electron. A positive imbalance makes Vzz more positive, but uneven p orbitals, which aren't counted, often outweigh it.", "The gradient at Pt is what is left of large parts that cancel.", "At Sc1, Sc2, Ru and Sn, a coarser mesh of k-points may change the gradient by up to a quarter, or by 0.04 × 10²¹ V/m² where it is small."]}, "run_times": {"this_property": ["r²SCAN single point with electric field gradients (8 atoms, 2,916 k-points): 60 s on 4 vCPUs (Intel Xeon).", "r²SCAN single point with electric field gradients on a coarser k-mesh as a check (8 atoms, 1,372 k-points): 58 s on 4 vCPUs (Intel Xeon).", "r²SCAN single point (8 atoms, 784 k-points): 17 s on 4 vCPUs (AMD EPYC).", "Together these used 9.0 vCPU-minutes."]}}